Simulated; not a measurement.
{"formula": "Ba3MnNpS6", "space_group": "R-3c", "property": "Mössbauer parameters", "of": {"nucleus": "237Np"}, "method": {"name": "r²SCAN+rVV10", "program": "dft", "known_error": "In our tests its isomer shifts missed 6 measured ones by 6 mm/s on average, of a range of 92."}, "notes": ["The parameters are for atoms at rest. They are calculated with harder PAW data than usual. Velocities are for the γ ray of 59.54 keV. The coupling is eQVzz, for the ground level's tabulated quadrupole moment Q of +3886 mb (Stone, IAEA, INDC(NDS)-0833, 2021).", "The isomer shift is against NpAl₂, from the density at the nucleus by a straight line that is fitted to the measured shifts of 6 sites. So few sites, of which only one is in a metal, make the known error itself unsure. The one of Np(VI) was missed by 16 mm/s when it was left out of the fit. We haven't compared this nucleus's calculated couplings with measured ones.", "Spin–orbit coupling is left out, which can move the gradients at and beside Np. In our tests it moved some heavy elements' by next to nothing, and Bi's in Bi₂Se₃ by over half.", "The gradients are those of the magnetic state, whose order, uneven filling of the orbitals or slight distortion can give a site a gradient or an asymmetry that the structure's symmetry forbids.", "The remaining notes are on the crystal's structure and ground state.", "A partly filled 5f shell has several states in r²SCAN, and a calculation can end in one that is up to 0.1 eV per atom above the lowest, with another gap and another ranking of the magnetic orders.", "The ground state's moments on neptunium are the spins alone, without the orbital moments that spin–orbit coupling brings. The real moments on neptunium, and their order, may be quite different, or they may vanish.", "r²SCAN puts the filled 5f levels of neptunium too high and the empty ones too low, so the real gap may be much wider than r²SCAN's.", "r²SCAN+rVV10 can choose the wrong magnetic order, or give one to a crystal that really has none."], "caution": "The crystal's structure or ground state is in some doubt; see the notes after the results.", "structure": {"cell": {"a": 12.047, "c": 13.569}, "sites": [["Ba", "18e", 0.3811, 0, 0.25], ["Mn", "6b", 0, 0, 0], ["Np", "6a", 0, 0, 0.25], ["S", "36f", 0.0283, 0.1816, 0.3823]], "relaxed_in": "r²SCAN+rVV10", "starting_structure": "a guess, made by putting other elements into another crystal's structure, and relaxing or resizing it with learned potentials"}, "values": {"sites": {"Np": {"isomer_shift_mm_per_s": -3, "quadrupole_coupling_mm_per_s": null}}}, "ground_state": {"method": "r²SCAN+rVV10", "program": "dft", "energy_above_hull_meV_per_atom": 0, "magnetic_order": "antiferromagnetic"}, "notes_on_the_results": {"notes": ["At Np the calculation gives a quadrupole coupling eQVzz of −79.15 mm/s, from Vzz = −40.5 along c and η = 0.00, with Vzz in 10²¹ V/m².", "No quadrupole coupling is given as a value, since the f shell may be partly filled, and this calculation can't be relied on for which of its orbitals are filled.", "No hyperfine field is given, since at Np it usually comes mostly from the 5f electrons' orbital moment, which needs spin–orbit coupling.", "The remaining notes are on the crystal's structure and ground state.", "The ground state's band edges weren't searched for again with spin–orbit coupling, so its gap with that may be too wide."]}, "run_times": {"this_property": ["r²SCAN+rVV10 single point with electric field gradients (44 atoms, 54 k-points, spin-polarised, 800 eV cutoff): 9.2 min on 32 vCPUs (Intel Xeon)."]}}